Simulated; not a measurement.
{"formula": "K4NaF6", "space_group": "R-3c", "property": "relaxed structure and formation energy", "method": {"name": "r²SCAN", "program": "dft", "known_error": "On oxides and halides in our tests, it missed measured formation enthalpies by 0.07 eV per atom and volumes by 1% on average. Its competing phases and elements may have used any of our builds. Put on one zero, their energies agreed within 0.13 meV per atom in nine of ten, but about one magnetic run in fifty ended in another state."}, "notes": ["A learned potential took the relaxation's first steps, and DFT finished it. No distortion of lower symmetry was looked for, except any that an order of spins or orbitals brings, so the crystal may be unstable against one.", "The hull is built from a list of measured and predicted phases of these elements, in the same method. Most of those were relaxed by a learned potential and then loosely by DFT, which in a few left the potential's cell as it was.", "The states at the Fermi level are averaged over about 0.1 eV.", "A label such as K1 counts that element's sites, in the structure's order.", "The formation energy is relative to bcc K, bcc Na and F₂ molecules.", "Our list of phases has no other structure of this formula, so none was compared.", "r²SCAN can give a metal moments that are too large, or that the real one lacks, and can choose the wrong order."], "caution": "Some of these results are doubtful; see the notes after them.", "values": {"formation_energy_eV_per_atom": -2.643, "energy_above_hull_meV_per_atom": 49, "cohesive_energy_eV_per_atom": 3.53, "band_gap_eV": 0.0, "states_at_fermi_level_per_eV_per_atom": 0.93, "unenhanced_sommerfeld_coefficient_mJ_per_K2_per_mol_of_atoms": 2.18, "density_g_per_cm3": 2.62, "volume_Å3_per_atom": 16.92, "magnetic_order": "ferromagnetic", "kind_of_order_is_decided_in_this_method": false, "net_moment_μB_per_formula_unit": 1.0, "dimensions_of_bonding": 3, "is_polar": false, "nearest_neighbours_Å": {"Na–F": 2.26, "K–F": 2.61}, "neighbours": {"K1": "6 F at 2.61 Å [distorted KF₆ trigonal prism]", "K2": "8 F at 2.68 to 2.78 Å", "Na": "6 F at 2.26 Å [NaF₆ octahedron]", "F": "1 Na at 2.26 Å and 5 K at 2.61 to 2.78 Å"}, "shortest_distances_of_other_pairs_Å": {"K–Na": 3.22, "K–K": 3.71}, "lowest_mixture_of_other_formulas": [{"formula": "KF", "space_group": "Fm-3m", "share_of_atoms": 0.545, "formation_energy_eV_per_atom": -2.929, "structure_is_from": "the Materials Project"}, {"formula": "KF2", "space_group": "I4/mmm", "share_of_atoms": 0.273, "formation_energy_eV_per_atom": -2.048, "structure_is_from": "our own calculations"}, {"formula": "NaF", "space_group": "Fm-3m", "share_of_atoms": 0.182, "formation_energy_eV_per_atom": -2.951, "structure_is_from": "the Materials Project"}], "energy_above_that_mixture_meV_per_atom": 49}, "structure": {"cell": {"a": 10.004, "c": 12.887}, "sites": [["K", "6a", 0, 0, 0.25], ["K", "18e", 0.3714, 0, 0.25], ["Na", "6b", 0, 0, 0], ["F", "36f", 0.0199, 0.1902, 0.3954]], "relaxed_in": "r²SCAN", "before_relaxation": {"source": "a calculated one from the Alexandria database", "space_group": "R-3c", "cell": {"a": 10.269, "c": 13.079}, "sites": [["K", "6a", 0, 0, 0.25], ["K", "18e", 0.3702, 0, 0.25], ["Na", "6b", 0, 0, 0], ["F", "36f", 0.019, 0.1886, 0.3944]]}}, "notes_on_the_results": {"notes": ["The relaxed crystal is itself among the listed phases, one from Alexandria.", "The magnetic order is undecided, since the lowest states are too close to rank with confidence.", "Any gap is under 0.05 eV. Its Fermi level lies less than 0.1 eV below a gap of about 7.1 eV, with 2 holes between them for every 22 atoms. The crystal's carriers and moments are those of holes in its anions' p bands. A functional without exact exchange spreads such holes too far, and so can a hybrid on the same symmetric structure. A real crystal would probably trap them, on single anions or in bonds between two, and not be a magnetic metal."]}, "run_times": {"relaxation_and_ground_state": ["The learned potential PET-MAD, first guess at the structure, which DFT may not use (22 atoms): 16 s on 4 vCPUs (AMD EPYC).", "r²SCAN single point, 6 runs (22 atoms): from 15 s (54 k-points, light settings) to 47 s (54 k-points, spin-polarised, light settings) on 4 vCPUs (Intel Xeon), summing to 3.0 min.", "r²SCAN single point, 37 runs (spin-polarised): from 4 s to 70 s (both of those: 22 atoms, 54 k-points, light settings) on 16 vCPUs, summing to 15 min.", "r²SCAN relaxation (22 atoms, 108 k-points, spin-polarised, 5 steps): 7 s on 16 vCPUs (AMD EPYC).", "r²SCAN single point with band energies, 2 runs (22 atoms, 256 k-points, spin-polarised): 16 s (bands at 101 k-points) and 26 s (bands at 22 k-points) on 16 vCPUs.", "Together these used 4.4 vCPU-hours."]}}